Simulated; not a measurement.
{"formula": "Cd7ZnTe8", "space_group": "F-43m", "property": "point defect", "of": {"defect": "Li on Zn's site"}, "method": {"name": "r²SCAN+rVV10 supercell at one k-point, searched from several starting structures in PBEsol, corrected for its size, and set against HSE06's band edges", "program": "VASP 6.6.1, with our DFT code for the band edges and the permittivity, and pydefect 0.10.1 for the correction", "known_error": "Twenty-four acceptors' levels were 0.26 eV from measured ones on average, and mostly too deep; formation energies were 0.5 eV off for Schottky and Frenkel pairs, nearly all in halides, and a like calculation of neutral oxygen vacancies was 0.8 eV off."}, "notes": ["Charges from +1 to −1 were calculated, in a supercell of 64 atoms whose images lie 12.9 Å apart. There, at one mean-value k-point, away from Γ, VASP relaxed seven defect structures with PBEsol, and then, with r²SCAN+rVV10, the best at each charge that the defect held. A relaxation stops, often at its first step in the second functional, once it is predicted to gain under 4 meV more in the first or 8 meV in the second, and that gain is counted. One that runs out of steps may have up to 50 meV left. The size correction (after Kumagai and Oba) uses a static permittivity of 10.5.", "Only the nearest neighbours are listed, so longer bonds may be left out.", "The remaining notes are on the crystal's structure and ground state.", "Without spin–orbit coupling, a narrow gap in r²SCAN+rVV10 of a compound of Sb, Te, Hg or Tl can be too wide as well as too narrow.", "With spin–orbit coupling a gap in r²SCAN+rVV10 is usually too narrow, so it needn't be nearer the real one than the gap without."], "caution": "The crystal's structure or ground state is in some doubt; see the notes after the results.", "values": {"host_band_gap_eV": 1.61, "stable_charges": [0, -1], "transition_levels": [{"charges": "0/-1", "above_valence_band_eV": 0.08, "below_conduction_band_eV": 1.53, "kind": "shallow acceptor"}], "formation_energy_with_fermi_level_at_valence_band_top_eV": {"+1": 1.24, "0": 0.71, "-1": 0.79}, "formation_energy_with_fermi_level_in_mid_gap_eV": -0.01, "growth_for_these_energies": {"favours_the_defect": "most", "chemical_potentials_from_elements_at_0_K_eV": {"Li": -1.77, "Zn": -1.07}, "in_equilibrium_with": ["the phases into which the crystal would decompose, in its place", "elemental Te", "solid CdTe from the Materials Project", "solid Li₂Te from the Materials Project"]}}, "structure": {"cell": {"a": 12.924}, "sites": [["Cd", "4a", 0, 0, 0], ["Cd", "24g", 0.0015, 0.25, 0.25], ["Zn", "4b", 0.5, 0.5, 0.5], ["Te", "16e", 0.3804, 0.3804, 0.3804], ["Te", "16e", 0.8749, 0.8749, 0.8749]], "relaxed_in": "r²SCAN+rVV10", "starting_structure": "an ordered model of a disordered alloy, made by putting other elements into a structure from the Materials Project or the Crystallography Open Database and relaxing it with the learned potential PET-OMat"}, "ground_state": {"method": "r²SCAN+rVV10", "program": "our DFT code", "energy_above_hull_meV_per_atom": 7, "magnetic_order": "none"}, "notes_on_the_results": {"notes": ["Aligned by the mean electrostatic potential, HSE06's valence-band top lies 0.22 eV below r²SCAN+rVV10's, and its conduction-band bottom 0.20 eV above r²SCAN+rVV10's, whose gap is 1.18 eV with the supercell's settings. These values leave out spin–orbit coupling, which narrows the ground state's gap by 0.26 eV. Unless it is said below, a deep level stays put while those edges move, so its depth changes by that edge's shift.", "The level (0/−1) is shallow: no deeper state of its hole was found by a search that began in PBEsol, and a hydrogen-like model with a calculated band mass of 0.63 free-electron masses binds it by roughly 0.078 eV. No positive state was found to be stable in the gap (though the crossing (+1/−1) lies only 0.22 eV inside the valence band).", "At a charge of −1, it has 4 Te at 2.75 Å, where Zn had 4 Te at 2.68 Å.", "At a charge of +1 it or the atoms near it can rearrange, but the best such structure that was found misses being stable by 0.53 eV where it comes nearest: it has 4 Te at 2.63 to 2.80 Å, where Zn had 4 Te at 2.68 Å, and lies 0.7 Å off the site, and 2 Te atoms have moved 0.7 to 0.9 Å off their sites.", "These energies put the crystal 7 meV per atom above its competing phases of other formulas, which is within the functional's error, so it is taken as level with them, which narrows the chemical potentials' range or fixes them.", "With the Fermi level less than 0.82 eV below the conduction-band bottom its energy is below zero, so it would form until it had pushed the Fermi level back.", "The remaining notes are on the crystal's structure and ground state.", "The ground state's band edges weren't searched for again with spin–orbit coupling, so its gap with that may be too wide."]}, "run_times": {"this_property": ["Our DFT code, r²SCAN single point, 2 runs (16 atoms): 9 s (16 k-points) and 15 s (4×4×4 k-mesh) on 4 vCPUs (AMD EPYC).", "Our DFT code, r²SCAN single point with band energies, 3 runs (16 atoms): from 8 s (16 k-points, bands at 2 k-points) to 26 s (16 k-points, bands at 22 k-points) on 4 vCPUs (AMD EPYC), summing to 53 s.", "Our DFT code, HSE06 single point (16 atoms, 3×3×3 k-mesh): 67 s on 16 vCPUs (AMD EPYC).", "Our DFT code, r²SCAN DFPT Γ-point phonons, permittivity and Born charges with their ground state (16 atoms, 4×4×4 k-mesh, 4×4×4 k-mesh for the density and further k-points of its own for the field's response): 3.0 min on 16 vCPUs (AMD EPYC).", "pydefect, finite-size charge corrections, 6 runs: 2 to 3 s each on 4 vCPUs (Intel Xeon), summing to 14 s.", "Its runs, timed or not, include those on the perfect crystal, and any on an element, but not those behind its hull of competing phases."]}}